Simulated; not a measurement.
{"formula": "FeCuSb", "space_group": "P4/nmm", "property": "pair of antisites", "of": {"defect": "Cu and Fe on each other's sites", "charge": 0}, "method": {"name": "r²SCAN supercell, relaxed in a fixed cell", "program": "dft", "known_error": "It wasn't checked against measurement; in our tests larger cells changed it by up to 0.52 eV, and may change it by more where the two atoms aren't neighbours or leave their sites."}, "notes": ["Two nearby atoms of unlike elements, from among Cu, Fe and Sb, were exchanged in a ferromagnetic supercell of 48 atoms that repeats every 10.0 Å, and all atoms were relaxed in the fixed cell.", "The values leave out spin–orbit coupling.", "The remaining notes are on the crystal's structure and ground state.", "r²SCAN puts the magnetic metals Cr, Fe and Co too low in energy beside many of their compounds, so one that has been made can seem unstable, most of all where that element is among its competing phases.", "In square sheets of Fe in tetrahedra, r²SCAN gives moments that are too large, and often a gap. Real crystals with such sheets are mostly metals, with smaller moments or, as in FeSe and LiFeAs, no magnetic order.", "r²SCAN can give a metal moments that are too large, or that the real one lacks, and can choose the wrong order."], "structure": {"origin_choice": 2, "cell": {"a": 3.874, "c": 6.372}, "sites": [["Fe", "2a", 0.75, 0.25, 0], ["Cu", "2c", 0.25, 0.25, 0.2771], ["Sb", "2c", 0.25, 0.25, 0.6965]], "relaxed_in": "r²SCAN", "starting_structure": "a calculated one from the Materials Cloud three-dimensional crystals database, as copied in the data set Massive Atomic Diversity"}, "values": {"energy_to_exchange_two_nearby_atoms_eV": 0.39}, "ground_state": {"method": "r²SCAN", "program": "dft", "energy_above_hull_meV_per_atom": 45, "magnetic_order": "ferromagnetic"}, "notes_on_the_results": {"notes": ["The cheapest pair is Cu–Fe (2.62 Å), whose exchange takes 0.39 eV.", "The mean distance to the atoms that were nearest to each site goes from 2.68 to 2.66 Å with Fe on Cu's site (3 Fe, 1 Cu and 5 Sb, which end at 2.44 to 2.87 Å) and from 2.70 to 2.70 Å with Cu on Fe's site (5 Fe, 3 Cu and 4 Sb, which end at 2.57 to 2.83 Å).", "The exchanged atoms' moments: Fe +2.7 μB, against +2.8 on its own site. Each is counted in a sphere whose size follows the atom's shortest bond, so part of a change can come from that. It changes the crystal's net moment by +0.25 μB.", "A learned potential (PET-OMat) gave DFT its first guess, and found no other low minimum by pushing the atoms around this pair, leaving aside any in which it goes back. Further pairs were relaxed only with that potential, which puts Cu–Sb (2.67 Å), Cu–Sb (2.74 Å) and Fe–Sb (2.74 Å) higher, though it can misrank them."]}, "run_times": {"this_property": ["The learned potential PET-OMat, relaxations of a supercell with an antisite pair (48 atoms, 4 defect positions): 24 s on 16 vCPUs (AMD EPYC).", "r²SCAN relaxation in a fixed cell, 2 runs (48 atoms, 3×3×3 k-mesh, spin-polarised, 4 steps): 2.2 to 4.0 min each on 16 vCPUs (Intel Xeon).", "r²SCAN single point, 4 runs (48 atoms, spin-polarised): from 57 s (3×3×3 k-mesh) to 5.1 min (192 k-points) on 16 vCPUs, summing to 11 min.", "r²SCAN single point, 2 runs (6 atoms, spin-polarised): 6 s (216 k-points) and 19 s (1,536 k-points) on 4 vCPUs (AMD EPYC).", "Together these used 4.7 vCPU-hours.", "Its runs, timed or not, include those on the perfect crystal."]}}